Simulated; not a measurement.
{"series": "Core levels of the products of the adsorption of XeF2 on Ru(0001)", "what_changes": "how the surface is ended", "about": "These values are gathered from the members' own records, and the series may have further members that aren't given here. A pair of members is compared in the methods that have both. The methods disagree on it if two put it in opposite orders, each by more than any stated margin, and it's otherwise too close to tell if one is within that margin. Signs are counted likewise. A percentage is null where the mean size is within the margin. Agreement between methods doesn't show that they're right.", "quantities": [{"quantity": "Xe 3d5/2 binding energy from the Fermi level, in eV", "methods_and_checks": ["Plane-wave PAW DFT in VASP 6.6.1, as the difference of total energies with and without a core hole, corrected on a surface for the hole's periodic images. Each functional takes the same structure, which r²SCAN+rVV10 in our DFT code relaxed, mostly from a learned potential's proposal. Each element's binding energies are tied to one measured line, so the functionals' agreement on their size shows little, and it's their changes between members that test them. The runs have a frozen core, and on our test molecules r²SCAN's 2p shifts of Al, Si, P and S were on average 6 to 7% larger than all-electron PySCF's, by up to 0.6 eV, and some metals' were off by as large a share or more. A small shift whose initial- and final-state parts nearly cancel can be off by a larger one. A member with unlike atoms of an element gives the sort that its note names. Unless the quantity names an element, that atom can be of another element from one member to the next, as the one that binds comes first. Outside metals each face has its own zero, its vacuum level, so a change of binding energy between faces includes that of their potentials, and spectra wouldn't show it as it stands. Members can differ in their site and coverage, and their own records have the known errors."], "members": [{"member": "bare Ru(0001)", "note": "3d5/2 of Xe, bonded to Ru of the surface; its sort is unchecked against measurements", "r²SCAN": 670.13, "RPBE": 670.14, "PBEsol": 669.98}, {"member": "Ru(0001), with a full layer of H in fcc hollows", "note": "3d5/2 of Xe (which has no bond to the surface); its sort is unchecked against measurements", "r²SCAN": 669.71, "RPBE": 669.83, "PBEsol": 669.65}, {"member": "Ru(0001), with a quarter layer of O in hcp hollows (2×2)", "note": "3d5/2 of Xe, bonded to Ru of the surface; its sort is unchecked against measurements", "r²SCAN": 669.95, "RPBE": 670.0, "PBEsol": 669.86}], "agreement": {"margin": 0.1, "all methods": {"on_each_member's_sign": {"agree": 3, "disagree": 0}, "on_each_pair's_order": {"agree": 3, "disagree": 0}}, "RPBE against r²SCAN": {"on_each_member's_sign": {"agree": 3, "disagree": 0}, "on_each_pair's_order": {"agree": 3, "disagree": 0}, "mean_difference": 0.06, "mean_absolute_difference_as_percent_of_the_mean_size": 0.0, "mean_absolute_difference_in_changes_between_members_as_percent_of_their_mean_size": 26.2}, "PBEsol against r²SCAN": {"on_each_member's_sign": {"agree": 3, "disagree": 0}, "on_each_pair's_order": {"agree": 3, "disagree": 0}, "mean_difference": -0.1, "mean_absolute_difference_as_percent_of_the_mean_size": 0.0, "mean_absolute_difference_in_changes_between_members_as_percent_of_their_mean_size": 21.4}}}, {"quantity": "shift from free XeF2's Xe bonded to 2 F, in eV", "methods_and_checks": ["Plane-wave PAW DFT in VASP 6.6.1, as the difference of total energies with and without a core hole, corrected on a surface for the hole's periodic images. Each functional takes the same structure, which r²SCAN+rVV10 in our DFT code relaxed, mostly from a learned potential's proposal. Each element's binding energies are tied to one measured line, so the functionals' agreement on their size shows little, and it's their changes between members that test them. The runs have a frozen core, and on our test molecules r²SCAN's 2p shifts of Al, Si, P and S were on average 6 to 7% larger than all-electron PySCF's, by up to 0.6 eV, and some metals' were off by as large a share or more. A small shift whose initial- and final-state parts nearly cancel can be off by a larger one. A member with unlike atoms of an element gives the sort that its note names. Unless the quantity names an element, that atom can be of another element from one member to the next, as the one that binds comes first. Outside metals each face has its own zero, its vacuum level, so a change of binding energy between faces includes that of their potentials, and spectra wouldn't show it as it stands. Members can differ in their site and coverage, and their own records have the known errors."], "members": [{"member": "bare Ru(0001)", "note": "3d5/2 of Xe, bonded to Ru of the surface; counted from free XeF2's Xe bonded to 2 F; its sort is unchecked against measurements", "r²SCAN": -4.44, "RPBE": -4.46, "PBEsol": -4.32}, {"member": "Ru(0001), with a full layer of H in fcc hollows", "note": "3d5/2 of Xe (which has no bond to the surface); counted from free XeF2's Xe bonded to 2 F; its sort is unchecked against measurements", "r²SCAN": -4.9, "RPBE": -4.8, "PBEsol": -4.81}, {"member": "Ru(0001), with a quarter layer of O in hcp hollows (2×2)", "note": "3d5/2 of Xe, bonded to Ru of the surface; counted from free XeF2's Xe bonded to 2 F; its sort is unchecked against measurements", "r²SCAN": -4.45, "RPBE": -4.45, "PBEsol": -4.32}], "agreement": {"margin": 0.1, "all methods": {"on_each_member's_sign": {"agree": 3, "disagree": 0}, "on_each_pair's_order": {"agree": 2, "disagree": 0, "too_close_to_tell": 1}}, "RPBE against r²SCAN": {"on_each_member's_sign": {"agree": 3, "disagree": 0}, "on_each_pair's_order": {"agree": 2, "disagree": 0, "too_close_to_tell": 1}, "mean_difference": 0.0267, "mean_absolute_difference_as_percent_of_the_mean_size": 0.9, "mean_absolute_difference_in_changes_between_members_as_percent_of_their_mean_size": 26.1}, "PBEsol against r²SCAN": {"on_each_member's_sign": {"agree": 3, "disagree": 0}, "on_each_pair's_order": {"agree": 2, "disagree": 0, "too_close_to_tell": 1}, "mean_difference": 0.113, "mean_absolute_difference_as_percent_of_the_mean_size": 2.5, "mean_absolute_difference_in_changes_between_members_as_percent_of_their_mean_size": 8.7}}}, {"quantity": "F 1s binding energy from the Fermi level, in eV", "methods_and_checks": ["Plane-wave PAW DFT in VASP 6.6.1, as the difference of total energies with and without a core hole, corrected on a surface for the hole's periodic images. Each functional takes the same structure, which r²SCAN+rVV10 in our DFT code relaxed, mostly from a learned potential's proposal. Each element's binding energies are tied to one measured line, so the functionals' agreement on their size shows little, and it's their changes between members that test them. The runs have a frozen core, and on our test molecules r²SCAN's 2p shifts of Al, Si, P and S were on average 6 to 7% larger than all-electron PySCF's, by up to 0.6 eV, and some metals' were off by as large a share or more. A small shift whose initial- and final-state parts nearly cancel can be off by a larger one. A member with unlike atoms of an element gives the sort that its note names. Unless the quantity names an element, that atom can be of another element from one member to the next, as the one that binds comes first. Outside metals each face has its own zero, its vacuum level, so a change of binding energy between faces includes that of their potentials, and spectra wouldn't show it as it stands. Members can differ in their site and coverage, and their own records have the known errors."], "members": [{"member": "bare Ru(0001)", "note": "1s of F, bonded to 3 Ru of the surface; its sort is unchecked against measurements", "r²SCAN": 683.15, "RPBE": 683.17, "PBEsol": 683.29}, {"member": "Ru(0001), with a full layer of H in fcc hollows", "note": "1s of F, bonded to 3 Ru of the surface; its sort is unchecked against measurements", "r²SCAN": 682.95, "RPBE": 682.96, "PBEsol": 683.11}, {"member": "Ru(0001), with a quarter layer of O in hcp hollows (2×2)", "note": "1s of F, bonded to Ru of the surface; its sort is unchecked against measurements", "r²SCAN": 682.0, "RPBE": 682.11, "PBEsol": 682.19}], "agreement": {"margin": 0.1, "all methods": {"on_each_member's_sign": {"agree": 3, "disagree": 0}, "on_each_pair's_order": {"agree": 3, "disagree": 0}}, "RPBE against r²SCAN": {"on_each_member's_sign": {"agree": 3, "disagree": 0}, "on_each_pair's_order": {"agree": 3, "disagree": 0}, "mean_difference": 0.0467, "mean_absolute_difference_as_percent_of_the_mean_size": 0.0, "mean_absolute_difference_in_changes_between_members_as_percent_of_their_mean_size": 8.7}, "PBEsol against r²SCAN": {"on_each_member's_sign": {"agree": 3, "disagree": 0}, "on_each_pair's_order": {"agree": 3, "disagree": 0}, "mean_difference": 0.163, "mean_absolute_difference_as_percent_of_the_mean_size": 0.0, "mean_absolute_difference_in_changes_between_members_as_percent_of_their_mean_size": 4.3}}}, {"quantity": "shift from free XeF2's F bonded to Xe, in eV", "methods_and_checks": ["Plane-wave PAW DFT in VASP 6.6.1, as the difference of total energies with and without a core hole, corrected on a surface for the hole's periodic images. Each functional takes the same structure, which r²SCAN+rVV10 in our DFT code relaxed, mostly from a learned potential's proposal. Each element's binding energies are tied to one measured line, so the functionals' agreement on their size shows little, and it's their changes between members that test them. The runs have a frozen core, and on our test molecules r²SCAN's 2p shifts of Al, Si, P and S were on average 6 to 7% larger than all-electron PySCF's, by up to 0.6 eV, and some metals' were off by as large a share or more. A small shift whose initial- and final-state parts nearly cancel can be off by a larger one. A member with unlike atoms of an element gives the sort that its note names. Unless the quantity names an element, that atom can be of another element from one member to the next, as the one that binds comes first. Outside metals each face has its own zero, its vacuum level, so a change of binding energy between faces includes that of their potentials, and spectra wouldn't show it as it stands. Members can differ in their site and coverage, and their own records have the known errors."], "members": [{"member": "bare Ru(0001)", "note": "1s of F, bonded to 3 Ru of the surface; counted from free XeF2's F bonded to Xe; its sort is unchecked against measurements", "r²SCAN": -3.14, "RPBE": -3.24, "PBEsol": -3.0}, {"member": "Ru(0001), with a full layer of H in fcc hollows", "note": "1s of F, bonded to 3 Ru of the surface; counted from free XeF2's F bonded to Xe; its sort is unchecked against measurements", "r²SCAN": -3.39, "RPBE": -3.47, "PBEsol": -3.32}, {"member": "Ru(0001), with a quarter layer of O in hcp hollows (2×2)", "note": "1s of F, bonded to Ru of the surface; counted from free XeF2's F bonded to Xe; its sort is unchecked against measurements", "r²SCAN": -4.13, "RPBE": -4.14, "PBEsol": -3.97}], "agreement": {"margin": 0.1, "all methods": {"on_each_member's_sign": {"agree": 3, "disagree": 0}, "on_each_pair's_order": {"agree": 3, "disagree": 0}}, "RPBE against r²SCAN": {"on_each_member's_sign": {"agree": 3, "disagree": 0}, "on_each_pair's_order": {"agree": 3, "disagree": 0}, "mean_difference": -0.0633, "mean_absolute_difference_as_percent_of_the_mean_size": 1.8, "mean_absolute_difference_in_changes_between_members_as_percent_of_their_mean_size": 9.1}, "PBEsol against r²SCAN": {"on_each_member's_sign": {"agree": 3, "disagree": 0}, "on_each_pair's_order": {"agree": 3, "disagree": 0}, "mean_difference": 0.123, "mean_absolute_difference_as_percent_of_the_mean_size": 3.5, "mean_absolute_difference_in_changes_between_members_as_percent_of_their_mean_size": 9.1}}}, {"quantity": "shift from the substrate's own line, of a surface atom that the species has changed, in eV", "methods_and_checks": ["Plane-wave PAW DFT in VASP 6.6.1, as the difference of total energies with and without a core hole, corrected on a surface for the hole's periodic images. Each functional takes the same structure, which r²SCAN+rVV10 in our DFT code relaxed, mostly from a learned potential's proposal. Each element's binding energies are tied to one measured line, so the functionals' agreement on their size shows little, and it's their changes between members that test them. The runs have a frozen core, and on our test molecules r²SCAN's 2p shifts of Al, Si, P and S were on average 6 to 7% larger than all-electron PySCF's, by up to 0.6 eV, and some metals' were off by as large a share or more. A small shift whose initial- and final-state parts nearly cancel can be off by a larger one. A member with unlike atoms of an element gives the sort that its note names. Unless the quantity names an element, that atom can be of another element from one member to the next, as the one that binds comes first. Outside metals each face has its own zero, its vacuum level, so a change of binding energy between faces includes that of their potentials, and spectra wouldn't show it as it stands. Members can differ in their site and coverage, and their own records have the known errors."], "members": [{"member": "bare Ru(0001)", "note": "3d5/2 of surface Ru bonded to 9 Ru, and to F of the species; its sort is unchecked against measurements", "r²SCAN": -0.29, "RPBE": -0.29, "PBEsol": -0.26}, {"member": "Ru(0001), with a full layer of H in fcc hollows", "note": "3d5/2 of surface Ru bonded to 2 H and 9 Ru, and to F of the species; its sort is unchecked against measurements", "r²SCAN": -0.1, "RPBE": -0.09, "PBEsol": -0.1}, {"member": "Ru(0001), with a quarter layer of O in hcp hollows (2×2)", "note": "3d5/2 of surface Ru bonded to 9 Ru, and to F of the species; its sort is unchecked against measurements", "r²SCAN": 0.05, "RPBE": 0.06, "PBEsol": 0.09}], "agreement": {"margin": 0.1, "all methods": {"on_each_member's_sign": {"agree": 1, "disagree": 0, "too_close_to_tell": 2}, "on_each_pair's_order": {"agree": 3, "disagree": 0}}, "RPBE against r²SCAN": {"on_each_member's_sign": {"agree": 1, "disagree": 0, "too_close_to_tell": 2}, "on_each_pair's_order": {"agree": 3, "disagree": 0}, "mean_difference": 0.00667, "mean_absolute_difference_as_percent_of_the_mean_size": 4.5, "mean_absolute_difference_in_changes_between_members_as_percent_of_their_mean_size": 2.9}, "PBEsol against r²SCAN": {"on_each_member's_sign": {"agree": 1, "disagree": 0, "too_close_to_tell": 2}, "on_each_pair's_order": {"agree": 3, "disagree": 0}, "mean_difference": 0.0233, "mean_absolute_difference_as_percent_of_the_mean_size": 15.9, "mean_absolute_difference_in_changes_between_members_as_percent_of_their_mean_size": 11.8}}}]}